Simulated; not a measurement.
{"film": "amorphous In–Zn oxide (In:Zn = 1:5)", "defect": "one H in an oxygen vacancy", "method": "Plane-wave PAW DFT in VASP 6.6.1, with the potentials In_d, Ga_d_GW, Zn, O and H, at 450 eV, in a periodic amorphous cell of about 72 metal atoms, made self-consistent at the one k-point (¼, ¼, ¼). Each run begins with a rough one in PBEsol, which in a charged cell gives a BRMIX warning, as it starts from neutral atoms. Every run is a single point at a structure that r²SCAN relaxed in our DFT code, in a cell that a learned potential had quenched. A defect's structure is a minimum from a search about one site. It needn't be the lowest there, nor its charge the stable one. The cell has one defect for about 100 O, and a uniform background cancels any charge. Its O are matched to the perfect film's by the least movement, which also names any vacant site, and a distance from the defect is from the nearest of that site and its H. r²SCAN and LAK are meta-GGAs, and HSE06 is a screened hybrid. A hyperfine coupling, as ESR or ENDOR sees it, is between the cell's one unpaired electron and a nucleus, with the atoms at rest, scalar relativity and no spin–orbit coupling. It has an isotropic (Fermi contact) part and a dipolar one, and its principal values include both. The core's polarisation is included for O, and left out for the metals. The nuclear g-factors are 5.586 for ¹H, −0.758 for ¹⁷O, 1.231 for ¹¹⁵In, 1.344 for ⁶⁹Ga and 0.350 for ⁶⁷Zn, from PySCF's table. An atom's spin is that within its own sphere, so the atoms' spins add up to less than one, and H's small sphere holds only about 37% of a neutral H atom's. The spread is the share of the atoms over which the spin lies, by the participation ratio of their spins' sizes. The pattern's standard deviation is that in field of all the ESR lines together, resolved splittings included, from the couplings of all the cell's In, Ga and H, taken as those isotopes, over all directions, at a g of 2 and in a much greater field. It isn't one line's width, and where one nucleus gives most of it, ESR may see separate lines. In, Ga and Zn count as bonded to O within 2.65, 2.35 and 2.5 Å, and to H within 2.45, 2.2 and 2.25, and H to O within 1.3.", "film's_making": "The film is modelled by 6 cubic, periodic and stoichiometric cells of 150 atoms, with no surface and no hydrogen of their own. A learned potential cooled each from a melt, at 30 K/ps from 1,900 to 700 K, at no pressure. Most compositions were cooled more slowly, but those like this one then tend to crystallise. 2 more of this film's cells were dropped for beginning to crystallise. r²SCAN relaxed the cells to zero pressure, though a cube keeps a shear stress of about 1 GPa, and aged them: it put a vacancy (neutral, and +2) or a proton at each O, or a hydride beside each metal atom, relaxed, undid that and relaxed again, and kept any form that was over 0.04 eV lower with no O–O or metal–metal bond. A wider search can still find lower ones. A sputtered or ALD film isn't made so, and its structure may differ.", "known_errors": "Such a form is almost never the stable one, and many sites have none. Of about 2,100, 99% lay over the mean of the two neighbouring charges in HSE06, and a neutral H atom by 1.7 to 3.2 eV. In eight small radicals in r²SCAN, each element's largest principal values were on average within 3% of those of PySCF with all electrons. In another, whose spin lies in a p orbital of O, r²SCAN's isotropic part there was 50% too large, and HSE06's 4%. At a Zn with spin in its d shell, the core's term that is left out can exceed the isotropic coupling. In six defects' cells in r²SCAN, four k-points moved the largest isotropic coupling by at most 3%, though in three the gap closed, so a larger cell, which wasn't tried, might not hold the electron so. LAK's and HSE06's values are at r²SCAN's structure, and would differ at their own. No second code has repeated a film.", "lab_check": "Against the largest principal values at ten nuclei, of interstitial Zn in ZnSe, H in CaF₂, muonium in MgO and the radicals ZnH, GaO and InO, HSE06's median miss was 5%, with eight within 30%, which passes our bars of 15% and three quarters. r²SCAN's was 5%, and LAK's 6%. But the only Ga and In among them, in GaO and InO, were 46 and 68% too small in HSE06, 30 and 44% in r²SCAN, and 10 and 12% in LAK. We found no measured coupling of a vacancy, or in a film.", "series": "Hyperfine couplings: single H atoms in oxygen vacancies in amorphous In–Zn oxide (In:Zn = 1:5)", "cell": {"name": "cell 3, site 78", "atoms_with_no_defect": "In12 Zn60 O78", "side_Å": 12.24, "film's_density_g/cm³": 5.92}, "charge": "0", "hydrogen_is": "H on metal", "metals_about_the_vacant_site_in_the_perfect_film": "InZn2", "atoms_within_4_Å_of_the_defect_or_described_below,_by_their_numbers_in_this_cell,_xyz_in_Å": "the vacant site: 2.69 0.07 -0.42; H 149: 0.00 0.00 0.00; Zn 35: -0.87 -0.56 1.33; In 7: 2.96 1.59 0.32; Zn 18: 0.58 -1.13 -1.22; Zn 29: 2.10 -0.86 1.50; Zn 27: -0.21 1.99 -1.04; O 86: 0.42 0.63 -2.28; Zn 45: 3.70 -1.11 -2.43; O 77: 0.73 -0.02 2.44; O 81: 1.54 -2.26 0.22; O 141: -2.60 0.09 0.60; O 131: 0.99 2.50 0.55; O 130: -1.19 -2.13 -1.41; Zn 37: -2.51 -0.74 -1.14; O 113: 4.69 -1.94 -1.02; O 94: 1.89 -1.65 -2.65; Zn 39: 3.38 -2.82 0.32; Zn 54: 0.29 1.95 2.41; Zn 44: 2.01 1.28 -3.21; O 121: -1.21 -2.41 1.76; O 122: 4.04 0.47 -3.38; O 91: -2.19 2.32 -0.87; O 84: 3.62 -1.91 2.09; O 82: 4.50 2.89 -0.31; O 80: 4.02 1.93 2.12; Zn 12: -2.84 2.09 0.94; O 137: -1.70 1.97 2.58; Zn 17: 0.36 -3.52 1.19; Zn 50: -2.00 -3.18 0.07; Zn 48: -1.03 0.39 -3.61; O 115: 2.64 3.08 -3.04; In 0: 3.61 2.13 4.25", "electrons": "one more than O²⁻, OH⁻, H⁻ and H₂ need", "energy_over_the_mean_of_the_two_neighbouring_charges'_forms_in_HSE06_in_dft,_which_is_positive_if_this_form_is_never_the_stable_one_eV": 0.4, "spin's_spread": {"r²SCAN": 0.048, "LAK": 0.043, "HSE06": 0.035}, "atom_with_the_most_spin_in_its_sphere": {"r²SCAN": "In 7", "LAK": "In 7", "HSE06": "In 7"}, "nuclei,_which_are_any_H_and_the_atoms_with_the_most_spin_or_contact_density": [{"nucleus": "¹H of atom 149", "neighbours_(and_how_many_O_each_metal_has)": "Zn at 1.69 Å (3 O), Zn at 1.76 Å (4 O); nearest O at 2.41 and 2.55 Å", "spin_in_s,_p_and_d": {"r²SCAN": "0.020 0.000 0.000", "LAK": "0.015 0.000 0.000", "HSE06": "0.015 0.000 0.000"}, "isotropic_coupling_MHz": {"r²SCAN": 78.2, "LAK": 59.5, "HSE06": 56.7}, "principal_values_MHz": {"r²SCAN": [76.7, 77.0, 80.7], "LAK": [58.0, 58.4, 62.2], "HSE06": [55.0, 55.3, 59.9]}}, {"nucleus": "¹¹⁵In of atom 7", "neighbours": "O at 2.11, 2.12 and 2.18 Å; nearest metal Zn at 2.85 Å", "from_the_defect_Å": 1.72, "in_the_perfect_film": "O at 2.02, 2.11, 2.17, 2.24 and 2.25 Å; nearest metal Zn at 3.02 Å", "moved_from_there_Å": 0.53, "spin_in_s,_p_and_d": {"r²SCAN": "0.132 0.100 -0.001", "LAK": "0.146 0.108 -0.006", "HSE06": "0.165 0.101 0.003"}, "isotropic_coupling_MHz": {"r²SCAN": 4153, "LAK": 4558, "HSE06": 4652}, "principal_values_MHz": {"r²SCAN": [4053, 4054, 4352], "LAK": [4448, 4453, 4772], "HSE06": [4540, 4543, 4872]}}, {"nucleus": "¹⁷O of atom 131", "neighbours_(and_how_many_O_each_metal_has)": "Zn at 1.97 Å (4 O), Zn at 2.05 Å (4 O), Zn at 2.07 Å (4 O), In at 2.18 Å (3 O)", "from_the_defect_Å": 2.74, "in_the_perfect_film": "Zn at 1.98 Å (4 O), Zn at 2.01 Å (4 O), Zn at 2.01 Å (4 O), In at 2.17 Å (5 O)", "moved_from_there_Å": 0.15, "spin_in_s,_p_and_d": {"r²SCAN": "0.003 0.070 0.000", "LAK": "0.004 0.072 0.000", "HSE06": "0.004 0.075 0.000"}, "isotropic_coupling_MHz": {"r²SCAN": -28.3, "LAK": -34.3, "HSE06": -33.5}, "principal_values_MHz": {"r²SCAN": [-14.7, -14.9, -55.4], "LAK": [-21.3, -21.4, -60.3], "HSE06": [-18.7, -19.0, -62.8]}}, {"nucleus": "¹⁷O of atom 82", "neighbours_(and_how_many_O_each_metal_has)": "Zn at 1.98 Å (4 O), Zn at 2.03 Å (4 O), In at 2.11 Å (3 O), In at 2.34 Å (5 O)", "from_the_defect_Å": 3.35, "in_the_perfect_film": "Zn at 1.97 Å (4 O), Zn at 2.01 Å (4 O), In at 2.11 Å (5 O), In at 2.22 Å (5 O)", "moved_from_there_Å": 0.29, "spin_in_s,_p_and_d": {"r²SCAN": "0.002 0.051 0.000", "LAK": "0.003 0.054 0.000", "HSE06": "0.003 0.052 0.000"}, "isotropic_coupling_MHz": {"r²SCAN": -20.6, "HSE06": -22.7}, "principal_values_MHz": {"r²SCAN": [-10.2, -10.6, -41.0], "LAK": [-12.7, -13.2, -43.3], "HSE06": [-11.9, -12.3, -43.9]}}, {"nucleus": "⁶⁷Zn of atom 29", "neighbours": "O at 1.86, 1.94 and 1.98 Å; nearest metal Zn at 2.62 Å", "from_the_defect_Å": 2.21, "in_the_perfect_film": "O at 1.92, 1.93, 1.99 and 2.08 Å; nearest metal Zn at 2.57 Å", "moved_from_there_Å": 0.3, "spin_in_s,_p_and_d": {"r²SCAN": "0.002 0.020 0.018", "LAK": "0.001 0.020 0.019", "HSE06": "0.003 0.022 0.016"}, "isotropic_coupling_MHz": {"r²SCAN": 5.7, "LAK": -0.6, "HSE06": 11.2}, "principal_values_MHz": {"r²SCAN": [-1.5, 1.8, 17.0], "LAK": [-5.0, -8.5, 11.7], "HSE06": [4.0, 7.0, 22.7]}}, {"nucleus": "¹¹⁵In of atom 0", "neighbours": "O at 2.13, 2.15, 2.17, 2.23, 2.32 and 2.36 Å; nearest metal Zn at 3.15 Å", "from_the_defect_Å": 5.19, "in_the_perfect_film": "O at 2.16, 2.18, 2.18, 2.26, 2.30 and 2.31 Å; nearest metal Zn at 3.13 Å", "moved_from_there_Å": 0.07, "spin_in_s,_p_and_d": {"r²SCAN": "-0.001 0.000 0.001", "LAK": "-0.001 0.000 0.001", "HSE06": "0.000 0.000 0.001"}, "isotropic_coupling_MHz": {"r²SCAN": -19.7, "LAK": -17.0, "HSE06": -12.1}, "principal_values_MHz": {"r²SCAN": [-18.1, -20.3, -20.6], "LAK": [-15.5, -17.7, -17.8], "HSE06": [-10.4, -13.0, -13.0]}}, {"nucleus": "⁶⁷Zn of atom 27", "neighbours": "O at 1.95, 2.01, 2.04 and 2.05 Å; nearest metal Zn at 2.78 Å", "from_the_defect_Å": 2.26, "in_the_perfect_film": "O at 1.93, 2.00, 2.01 and 2.03 Å; nearest metal Zn at 2.74 Å", "moved_from_there_Å": 0.07, "spin_in_s,_p_and_d": {"r²SCAN": "-0.001 -0.001 0.003", "LAK": "-0.001 -0.001 0.002", "HSE06": "-0.001 -0.001 0.001"}, "isotropic_coupling_MHz": {"r²SCAN": -4.3, "LAK": -4.1, "HSE06": -3.5}, "principal_values_MHz": {"r²SCAN": [-4.0, -4.1, -4.8], "LAK": [-3.9, -4.0, -4.5], "HSE06": [-3.3, -3.5, -3.8]}}], "ESR_pattern's_standard_deviation_mT": {"whole": {"r²SCAN": 426.4, "LAK": 468.0, "HSE06": 477.6}, "without_the_nucleus_that_adds_most": {"r²SCAN": 2.6, "LAK": 2.2, "HSE06": 2.1}}, "run_times": ["r²SCAN single point with spin, and hyperfine couplings, in VASP (150 atoms): 1,758 s on 16 vCPUs (Intel Xeon).", "LAK single point with spin, and hyperfine couplings, in VASP (150 atoms): 1,247 s on 16 vCPUs (Intel Xeon).", "HSE06 single point with spin, and hyperfine couplings, in VASP (150 atoms): 2,710 s on 32 vCPUs (Intel Xeon)."]}